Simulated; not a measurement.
{"formula": "NaZnInCl4", "space_group": "P2_1/m", "property": "refractive index and optical absorption", "method": {"name": "r²SCAN+rVV10 by independent particles, moved to HSE06's gap, without excitons, local fields, phonons or spin–orbit coupling", "program": "dft", "known_error": "In our tests on 54 crystals with direct gaps over 1.2 eV, it missed the refractive index measured below the gap by 3% on average, while Abbe numbers were about a quarter too high, and absorption near the edge was often only half the measured."}, "notes": ["The onsets rest on HSE06's gap, which is too narrow in such halides, and leave out excitons, which lower a real edge and so take back part of that error. In our tests on five, that gap lay from 1.5 eV under the measured edge of absorption to 0.3 above it.", "Coordinates of k are in the reciprocal axes of the conventional cell.", "The remaining notes are on the crystal's structure and ground state.", "The gap of a halide in r²SCAN+rVV10 is typically 25 to 35% too narrow, by our tests."], "values": {"refractive_index_at_long_wavelengths": 1.86, "electronic_permittivity": 3.47, "refractive_index_at_589_nm": 1.92, "refractive_index_at_589_nm_by_polarisation": {"along b": 1.88, "at 5° from a": 1.91, "nearly perpendicular to the ab plane": 1.96}, "birefringence_at_long_wavelengths": 0.072, "birefringence_at_589_nm": 0.081, "abbe_number": 22, "onset_of_direct_absorption_at_1_per_μm_eV": 4.66, "onset_above_band_gap_eV": 0.26, "onset_of_direct_absorption_at_10_per_μm_eV": 4.74, "direct_absorption_at_589_nm_per_μm": 0, "efficiency_of_an_ideal_solar_cell_0.5_μm_thick_by_direct_absorption_percent": 0.0}, "structure": {"cell": {"a": 6.573, "b": 6.857, "c": 8.42, "beta": 108.07}, "sites": [["Na", "2e", 0.2227, 0.25, 0.0588], ["Zn", "2e", 0.7733, 0.25, 0.1796], ["In", "2e", 0.2468, 0.25, 0.5695], ["Cl", "2e", 0.5497, 0.25, 0.9153], ["Cl", "2e", 0.5835, 0.25, 0.3605], ["Cl", "4f", -0.0029, 0.4948, 0.7794]], "relaxed_in": "r²SCAN+rVV10", "starting_structure": "a calculated one from the Alexandria database"}, "ground_state": {"method": "r²SCAN+rVV10", "program": "dft", "energy_above_hull_meV_per_atom": 26, "magnetic_order": "none"}, "notes_on_the_results": {"notes": ["Every transition is moved up by 0.58 eV, which makes the least direct gap 4.66 eV, as in HSE06. The band gap in HSE06 is 4.40 eV, and without phonons nothing is absorbed between the two.", "The transition across r²SCAN+rVV10's least direct gap, at the zone-boundary point k = (0, 0, 0.5), is allowed: its Kane energy 2|p|²/m is 3.28 eV, as a mean over polarisations.", "The polarisations' onsets lie close together: their spread, from where one reaches 1 per μm to where all do, is 0.04 eV.", "Up to 12 eV, the mean ε₂, smoothed by 0.1 eV, has peaks of 5.2 at 5.8 eV, 3.0 at 7.6 eV and 4.0 at 10.4 eV."]}, "run_times": {"this_property": ["HSE06 single point with band energies (14 atoms, 20 k-points, bands at 9 k-points): 25 s on 16 vCPUs (Intel Xeon).", "r²SCAN+rVV10 single point with independent-particle optics (14 atoms, 48 k-points, 24-point k-mesh for the optics, 128 bands, k·p interpolation between the k-points): 65 s on 4 vCPUs (Intel Xeon).", "r²SCAN+rVV10 single point with independent-particle optics (14 atoms, 48 k-points, 1 k-point for the optics, 33 empty bands): 34 s on 4 vCPUs (Intel Xeon).", "Together these used 13 vCPU-minutes."]}}